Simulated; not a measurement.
{"formula": "In2Se3", "space_group": "P-3m1", "property": "one free layer's structure and bands, and the energy to peel it off the crystal", "method": {"name": "r²SCAN+rVV10, with HSE06 for the gap that is marked so", "program": "dft", "known_error": "In our tests its exfoliation energies lay within the wide scatter of measurements for three crystals and 35% under the one measurement for a fourth, the gaps of 11 monolayers were on average a fifth narrower than tunnelling spectra give on a substrate (which itself narrows them), and the ionisation energies of three dichalcogenides were within 0.15 eV of the usual values on a substrate, so that with the narrow gaps their affinities came out 0.4 to 0.6 eV too large, while wide-gap BN's ionisation energy was 1.5 eV too small. Those tests were all without HSE06."}, "notes": ["The layer's values leave out spin–orbit coupling.", "The shortest contact between the crystal's layers is Se–Se.", "The layer was relaxed with about 14 Å of vacuum between its images, keeping its symmetry, and wasn't tested for distortions or unstable vibrations. Its cell is converged to about 0.3% by its stress, with any steps made between relaxations in fixed cells.", "The space group and the ground state are the bulk crystal's, as are the sizes of the errors in the later notes, though their warnings about the method hold for the layer too.", "The remaining notes are on the crystal's structure and ground state.", "A real form can lie above another if it is made at high pressure or temperature. DFT can also misrank two forms, as r²SCAN puts rutile above anatase, and hcp Co above bcc."], "caution": "Some of these results are doubtful; see the notes after them.", "structure": {"free_layer": {"layer_group_in_its_standard_setting": "p-3m1", "cell": {"a": 3.949, "b": 3.949, "gamma": 120.0}, "columns": ["element", "x", "y", "height_Å"], "atoms": [["In", 0.3333, 0.6667, -1.861], ["In", 0.6667, 0.3333, 1.861], ["Se", 0.6667, 0.3333, -3.195], ["Se", 0.0, 0.0, 0.0], ["Se", 0.3333, 0.6667, 3.195]], "relaxed_in": "r²SCAN+rVV10"}, "bulk_crystal": {"cell": {"a": 3.955, "c": 9.548}, "sites": [["In", "2d", "1/3", "2/3", 0.1947], ["Se", "1a", 0, 0, 0], ["Se", "2d", "1/3", "2/3", 0.6661]], "relaxed_in": "r²SCAN+rVV10", "starting_structure": "a calculated one from the Materials Project"}}, "values": {"exfoliation_energy_meV_per_Å2": 15.8, "exfoliation_energy_meV_per_atom": 43, "exfoliation_energy_from_a_better_stacking_meV_per_Å2": 17.8, "layer_band_gap_eV": 0.78, "layer_gap_is_direct": false, "layer_least_direct_gap_eV": 1.02, "layer_valence_top_at": "a point 0.3 of the way from Γ to M", "layer_conduction_bottom_at": "M", "layer_band_gap_hse06_eV": 1.1, "layer_ionisation_energy_eV": 6.54, "layer_electron_affinity_eV": 5.76, "layer_magnetic_order": "none", "layer_thickness_between_outermost_nuclei_Å": 6.39, "layer_strain_when_freed_percent": -0.2, "layer_spacing_in_the_crystal_Å": 9.55, "shortest_contact_between_layers_Å": 3.91}, "ground_state": {"method": "r²SCAN+rVV10", "program": "dft", "energy_above_hull_meV_per_atom": 20, "magnetic_order": "none"}, "notes_on_the_results": {"notes": ["By an estimate from runs of rigid layers, the crystal would gain 2.0 meV/Å² by sliding its layers to another stacking.", "Where the edges lie is less sure than the gap, since other valleys may come close.", "In HSE06, by the DFT code, at the same positions and without spin–orbit coupling, the layer's gap is 1.10 eV, indirect by 0.25 eV. The crystal's gap in HSE06 is 0.61 eV.", "The remaining notes are on the crystal's structure and ground state.", "The crystal lies 20 meV per atom above another structure of this formula, one built by analogy with a form of In₂S₃, in space group I4_1/amd.", "In r²SCAN+rVV10, a gap as narrow as this crystal's is often half the real one, or less."]}, "run_times": {"this_property": ["r²SCAN+rVV10 single point, 7 runs (5 atoms): from 8 s (256 k-points) to 17 s (64 k-points, cell with vacuum) on 4 vCPUs, summing to 92 s.", "r²SCAN+rVV10 relaxation in a fixed cell, 3 runs (5 atoms, 64 k-points, cell with vacuum): from 30 s (5 steps) to 51 s (3 steps) on 4 vCPUs (Intel Xeon), summing to 2.1 min.", "r²SCAN+rVV10 single point with band energies, 3 runs (5 atoms, 64 k-points, cell with vacuum): from 8 s (bands at 12 k-points) to 19 s (bands at 72 k-points) on 4 vCPUs (AMD EPYC), summing to 37 s.", "HSE06 single point with band energies, 2 runs (5 atoms): 25 s (144 k-points, bands at 1 k-point) and 80 s (98 k-points, bands at 3 k-points, cell with vacuum) on 16 vCPUs (AMD EPYC).", "Together these used 45 vCPU-minutes."]}}